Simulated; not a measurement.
{"title": "Solution and diffusion of He in amorphous WN", "host": "amorphous WN", "guest": "He", "method": "Plane-wave PAW DFT in VASP 6.6.1, as means over periodic cells of 100 to 120 atoms that learned potentials quenched. The learned potential PET-MAD-S 1.6 mapped the guest's sites and hops. r²SCAN chose among them, and relaxed the lowest site and the highest saddle. PBEsol and RPBE are single points on those structures, scaled to their own volumes of the host, and may themselves prefer others. The searches, relaxations and vibrations used 400 eV, the k-point (¼, ¼, ¼), Gaussian smearing of 0.15 eV and, for most elements, cheaper PAW files. The final single points used 500 eV, a shifted 2×2×2 mesh and smearing of 0.1 eV, extrapolated to none, with the files He_GW, N_GW_new, W_sv. Atoms were moved without spin. r²SCAN's final run was repeated from starting moments for the glass alone, and for another structure if that or a rough test of its own gained over 0.01 eV. The lower counts, and the other methods have no spin. r²SCAN favours moments, so a few μB in a cell needn't mean that the real glass is magnetic. The potential's own forces on the glass alone were subtracted from it, and we added weak springs against the glass's rearrangements, which it puts too low. Sites and tops were ranked by DFT's single points, less the potential's estimate of their further relaxation, and it also chose the steps of DFT's relaxations. The highest saddle was converged on DFT's forces, has a negative curvature along its mode, and was relaxed to both sides. The energies of the other sites and tops are r²SCAN's single points at structures that the potential relaxed, and so are too high, and can lie over the converged saddle. The chain's neighbours and jumps are all the potential's, and its sample of places is spread evenly over the potential's ranking.", "lab_check": "This sort of case hasn't been checked against measurements. For H in metallic glasses, the same calculation mostly gave barriers that were too high, by 30 to 80%, and too low a D.", "known_errors": "Six cells with H, O or F were repeated in r²SCAN in four ways: on a 3×3×3 mesh, at 600 eV with more exact PAW files, relaxed on the final settings, and in a second program (our DFT code). The activation energy of diffusion moved by at most 0.08 eV or 6%, and the solution energy by at most 0.03 eV or 14% for H, and 0.11 eV or 3% for O and F. The search can err by more. A harder map, from another seed, changed neither energy in three cells with H. In six with O or F it left the solution energy alone, and changed the activation energy by −7 to +3%, or once by −13% through a fall of the glass's own. In three with Cl it moved the solution energy by −0.9 to +0.2 eV (up to 70%), and the activation energy by −8 to +39%. Relaxing four more sites in DFT gave a lower total energy in 2 of 12 cells with O or F, by 8 and 24% of the activation energy, perhaps through falls of the glass's own. No other guest had these tests. They came before a further search, with the guest in each host atom's place, which a cell names if it had it. Between the cells of one glass, the activation energy of diffusion has a standard deviation of about 15%. The solution energy's is 0.06 eV for H in alloys and 0.2 eV in nitrides and carbides (of a typical 0.4 eV), 0.2 to 0.3 eV for N, O and F (about 10%), 0.3 to 0.4 eV for B, C and Cl (35 to 50%), and 0.2, 0.45 and 0.7 eV for He, S and Ar (about 20%). Br's is 0.7 eV, as large as its typical value. A smaller difference between two hosts may be chance.", "the_host": {"cells": "3 periodic cells with no surface, chosen from four or five for a low energy and no strong Bragg peak, though so small a cell can be partly ordered or demixed. Learned potentials quenched them from the melt (NEP89, under 1 GPa, at about 200 and 500 K/ps; PET-MAD-S 1.6 at about 300 K/ps), with springs to keep hot anions from pairing. The learned PET-MAD-S 1.6 annealed each briefly and kept whichever of 360 or more local disturbances, swaps of unlike atoms among them, lowered it, and r²SCAN relaxed it to about zero stress, in our DFT code, which also gave its density and modulus. Such a glass can still settle further, and a deposited film can be more porous, less pure or crystalline.", "atoms_in_a_cell": {"N": 56, "W": 56}, "density_g_cm3": 14.01, "rough_bulk_modulus_GPa": 280.0}, "definitions": "The guest is one added, neutral atom in a cell of fixed size. No atom is taken out, so a slow reaction with the film could end lower. Its solution energy is that of the lowest site found, over the glass and one atom's share of He gas, in the same method. The activation energy of permeation is that of the highest saddle on the lowest chain of hops found that repeats without end, in whichever direction is easiest, from the same zero, and can be negative. That of diffusion is the difference of the two. Both are for a dilute guest that has found the lowest site, with no pores, surfaces or other guests, and none of the three includes vibrations. A chain restores the glass once in each period, so any easier way that leaves it changed, as by trading places with its atoms, is missed. Sites at which the potential shows that the glass has had a fall of its own aren't used. Where DFT still finds that the glass's moves at the site or the saddle lower it without the guest, that energy counts from the lower glass. The guest's own damage can hide such a fall, and none is taken out of the total energies of the chain and the other places. Vibrations are the guest's own, harmonic, with the host held, and at the saddle the two highest count. All three can be real there, since the unstable mode also moves the host. A zero-point term is to be added to its energy. D can be off by several orders of magnitude, and by most when cold. It's the chain's mean squared jump times the quantum harmonic rate from the lowest site over the highest saddle, with no tunnelling, no other sites filled and no other saddles. Its mean over the cells is geometric. A partial volume comes from the rise in pressure and the host's rough bulk modulus, and so does the estimated change at a relaxed volume, which isn't included in any value. Neighbours are at most 15% farther than the nearest atom, or 28% once each distance is divided by the sum of the two covalent radii. atoms_near gives the x, y and z from the guest, in Å, of the atoms within 3.4 Å. Charges are Bader's.", "means_over_the_cells": {"solution_energy_eV": {"r²SCAN": 0.76, "PBEsol": 0.72, "RPBE": 0.96}, "activation_energy_of_permeation_eV": {"r²SCAN": 3.71, "PBEsol": 3.71, "RPBE": 3.83}, "activation_energy_of_diffusion_eV": {"r²SCAN": 2.96, "PBEsol": 2.98, "RPBE": 2.88}, "zero-point_terms_eV": {"r²SCAN": {"solution_energy": 0.08, "activation_energy_of_permeation": 0.1, "activation_energy_of_diffusion": 0.02}}, "log10_of_D_in_m²_per_s": {"25 °C": {"r²SCAN": -56.9, "PBEsol": -57.4, "RPBE": -55.5, "spread": 1.8}, "100 °C": {"r²SCAN": -46.8, "PBEsol": -47.1, "RPBE": -45.7, "spread": 1.5}, "400 °C": {"r²SCAN": -28.8, "PBEsol": -29.0, "RPBE": -28.2, "spread": 0.8}}, "log10_of_the_ideal_gas's_pressure_in_bar_that_half_fills_the_lowest_site": {"25 °C": {"r²SCAN": 19.4, "PBEsol": 18.8, "RPBE": 22.8, "spread": 4.0}, "100 °C": {"r²SCAN": 16.7, "PBEsol": 16.2, "RPBE": 19.4, "spread": 3.2}, "400 °C": {"r²SCAN": 11.9, "PBEsol": 11.6, "RPBE": 13.4, "spread": 1.8}}}, "methods_agree_on_the_sign_of": {"solution_energy": true, "activation_energy_of_permeation": true}, "methods'_spread_as_a_%_of_the_activation_energy_of_diffusion": 4, "by_cell": {"cell 1": {"search": "On the potential, 220 starts, 100 shakes of the lower sites and 182 rough paths gave sites at 42 places over 1 Å apart, and 19 saddles. No saddles were found to join 7 of the paths that were refined, which count by their highest points. Of its 61 minima, 8 weren't used, as the glass there had made a move that, on the potential, also lowers it without the guest. In its further search for the lowest site, 1527 starts had the guest in a host atom's place, and that atom in a hole beside it.", "solution_energy_eV": {"r²SCAN": 0.86, "PBEsol": 0.85, "RPBE": 1.09}, "activation_energy_of_permeation_eV": {"r²SCAN": 4.1, "PBEsol": 3.93, "RPBE": 4.22}, "activation_energy_of_diffusion_eV": {"r²SCAN": 3.24, "PBEsol": 3.07, "RPBE": 3.14}, "r²SCAN": {"lowest_site": {"neighbours_Å": "N 2.33, N 2.38, N 2.39, N 2.41, N 2.42, N 2.42, N 2.48, W 2.69, W 2.87, W 2.89, W 2.94, W 2.96, W 3.21, W 3.22", "charge_e": -0.05, "cell's_moment_μB": {"with_the_guest": 0.0, "glass_alone": 0.0}, "wavenumbers_per_cm": "359, 467, 516", "partial_volume_Å³": 5.0, "estimated_change_at_a_relaxed_volume_eV": -0.07, "host's_largest_move_Å": "N 1.13", "without_the_guest": "the glass relaxes to another state, at +0.09 eV on the searches' settings", "atoms_near": "N 2.30 0.25 0.31; N -1.28 -1.45 -1.39; N -1.60 1.50 -0.95; N 1.10 0.26 -2.13; N 0.34 -2.07 1.20; N -1.82 -0.59 1.48; N -0.55 1.89 1.50; W 1.73 -0.85 1.88; W -0.10 2.87 -0.09; W -2.88 0.16 -0.17; W -0.21 1.59 -2.46; W -1.51 -2.50 0.49; N 1.40 -2.39 -1.39; W 0.24 -1.48 -2.84; W 2.80 -0.61 -1.47; N 1.47 2.66 -1.34; N 0.80 0.16 3.29"}, "highest_saddle": {"neighbours_Å": "W 1.76, N 1.79", "charge_e": -0.08, "cell's_moment_μB": {"with_the_guest": 0.0, "glass_alone": 0.0}, "wavenumbers_per_cm": "344, 697, 1300", "partial_volume_Å³": 4.1, "estimated_change_at_a_relaxed_volume_eV": -0.06, "host's_largest_move_Å": "N 0.25", "without_the_guest": "the glass relaxes back", "atoms_near": "W 1.13 -1.34 -0.09; N -0.88 1.54 0.28; N -1.00 -1.61 0.77; N 0.54 -0.54 -1.90; N 2.17 0.53 0.08; W -0.68 1.38 -1.74; W -1.29 0.29 1.92; W 1.13 2.05 1.16; N -2.00 -1.48 -1.94; W 2.60 -0.39 1.84; W -2.92 -1.52 -0.13; N -0.27 1.96 2.72"}, "total_energies_over_the_lowest_site's_on_the_searches'_settings_eV": {"an_even_sample_of_the_places": [["4 N, 2 W", 0.57], ["5 N, 3 W", 1.27], ["4 N, 1 W", 1.95], ["1 N, 2 W", 1.99], ["3 N, 3 W", 2.08], ["3 N, 3 W", 2.74], ["1 N, 2 W", 3.11], ["4 N, 4 W", 3.39], ["3 N, 1 W", 3.12], ["2 N, 2 W", 3.83]], "one_period_of_the_chain": [{"from": "4 N, 2 W", "site_eV": 0.57, "jump_Å": 4.1, "through": "1 N, 1 W", "converged_saddle_eV": 3.26}, {"from": "3 N, 2 W", "site_eV": 2.75, "jump_Å": 2.5, "through": "4 N, 4 W", "converged_saddle_eV": 2.95}, {"from": "1 N, 2 W", "site_eV": 3.51, "jump_Å": 1.9, "through": "2 N, 2 W", "converged_saddle_eV": 3.08}, {"from": "3 N, 3 W", "site_eV": 2.08, "jump_Å": 3.4, "through": "3 W", "top_eV": 3.29}, {"from": "4 N, 3 W", "site_eV": 1.91, "jump_Å": 3.1, "through": "1 N, 1 W", "top_eV": 2.7}, {"from": "2 N, 2 W", "site_eV": 1.81, "jump_Å": 1.4, "through": "4 N, 5 W", "top_eV": 1.65}, {"from": "5 N, 2 W", "site_eV": 1.44, "jump_Å": 3.4, "through": "3 N, 2 W", "top_eV": 2.65}]}}}, "cell 2": {"search": "On the potential, 220 starts, 100 shakes of the lower sites and 136 rough paths gave sites at 46 places over 1 Å apart, and 34 saddles. No saddles were found to join 4 of the paths that were refined, which count by their highest points. In its further search for the lowest site, 1506 starts had the guest in a host atom's place, and that atom in a hole beside it.", "solution_energy_eV": {"r²SCAN": 0.55, "PBEsol": 0.52, "RPBE": 0.76}, "activation_energy_of_permeation_eV": {"r²SCAN": 2.82, "PBEsol": 2.75, "RPBE": 2.94}, "activation_energy_of_diffusion_eV": {"r²SCAN": 2.27, "PBEsol": 2.23, "RPBE": 2.17}, "r²SCAN": {"lowest_site": {"neighbours_Å": "N 2.33, N 2.40, N 2.44, W 2.45, N 2.48, N 2.60, N 2.63, N 2.64, W 2.93, W 2.98, W 3.07, W 3.07, W 3.12", "charge_e": -0.04, "cell's_moment_μB": {"with_the_guest": 0.0, "glass_alone": 0.0}, "wavenumbers_per_cm": "273, 400, 521", "partial_volume_Å³": 1.3, "estimated_change_at_a_relaxed_volume_eV": -0.02, "host's_largest_move_Å": "N 0.06", "without_the_guest": "the glass relaxes back", "atoms_near": "N 0.83 -1.57 -1.52; N -1.57 1.80 -0.20; N 0.10 0.83 2.29; W -2.45 0.07 0.09; N 2.17 -0.42 1.12; N -0.18 -2.26 1.27; N -1.98 -1.39 -1.04; N 1.22 2.34 0.07; W -0.36 2.58 1.32; N 0.61 1.29 -2.57; W 2.54 -1.46 -0.54; N -2.31 -0.50 1.88; W 0.89 -1.04 2.75; W -0.60 -2.93 -0.70; W 2.91 1.10 -0.27; W 1.58 -0.37 -2.81; W -0.16 2.87 -1.53"}, "highest_saddle": {"neighbours_Å": "N 1.97, N 2.00, N 2.01, N 2.10, W 2.16, W 2.44, W 2.51, W 2.72", "charge_e": -0.07, "cell's_moment_μB": {"with_the_guest": 0.0, "glass_alone": 0.0}, "wavenumbers_per_cm": "554, 619, 873", "partial_volume_Å³": 5.7, "estimated_change_at_a_relaxed_volume_eV": -0.09, "host's_largest_move_Å": "N 0.41", "without_the_guest": "the glass relaxes back", "atoms_near": "N -0.60 1.09 -1.53; N 1.04 0.84 1.49; N -1.70 -0.54 0.93; N 0.52 -2.03 -0.07; W 1.18 -0.09 -1.80; W 1.74 -1.23 1.19; W -2.14 1.30 -0.13; W -0.65 0.10 2.63; W -0.83 -2.39 1.41; N -1.74 1.87 1.87; W 2.04 2.43 0.13; W 0.14 2.80 1.74; W -0.65 3.19 -0.92"}, "total_energies_over_the_lowest_site's_on_the_searches'_settings_eV": {"an_even_sample_of_the_places": [["3 N, 8 W", 0.71], ["2 N, 1 W", 1.18], ["3 N, 1 W", 1.71], ["2 N, 1 W", 2.16], ["4 N, 1 W", 2.48], ["2 N, 2 W", 3.55], ["3 N, 2 W", 3.38], ["2 N, 2 W", 3.72], ["3 N, 2 W", 3.77], ["2 N, 3 W", 3.94]], "one_period_of_the_chain": [{"from": "4 N, 1 W", "site_eV": 2.48, "jump_Å": 2.8, "through": "3 N, 1 W", "converged_saddle_eV": 2.28}, {"from": "7 N, 5 W", "site_eV": 0.02, "jump_Å": 4.0, "through": "3 N, 2 W", "top_eV": 2.08}, {"from": "3 N, 1 W", "site_eV": 1.71, "jump_Å": 2.4, "saddle": "none on the potential"}, {"from": "4 N, 4 W", "site_eV": 1.32, "jump_Å": 2.8, "through": "3 N, 2 W", "top_eV": 1.53}, {"from": "2 N, 6 W", "site_eV": 0.52, "jump_Å": 2.9, "through": "1 N, 2 W", "converged_saddle_eV": 2.16}, {"from": "3 N, 2 W", "site_eV": 2.53, "jump_Å": 2.4, "through": "2 N, 3 W", "converged_saddle_eV": 2.26}]}}}, "cell 3": {"search": "On the potential, 220 starts, 100 shakes of the lower sites and 205 rough paths gave sites at 43 places over 1 Å apart, and 36 saddles. No saddles were found to join 10 of the paths that were refined, which count by their highest points. In its further search for the lowest site, 1472 starts had the guest in a host atom's place, and that atom in a hole beside it.", "solution_energy_eV": {"r²SCAN": 0.85, "PBEsol": 0.8, "RPBE": 1.02}, "activation_energy_of_permeation_eV": {"r²SCAN": 4.22, "PBEsol": 4.44, "RPBE": 4.34}, "activation_energy_of_diffusion_eV": {"r²SCAN": 3.36, "PBEsol": 3.65, "RPBE": 3.32}, "r²SCAN": {"lowest_site": {"neighbours_Å": "N 2.18, N 2.20, N 2.40, W 2.68, W 2.81, W 2.93, W 3.00, W 3.01, W 3.07, W 3.10, W 3.28, W 3.40", "charge_e": -0.05, "cell's_moment_μB": {"with_the_guest": 0.0, "glass_alone": 0.0}, "wavenumbers_per_cm": "206, 400, 661", "partial_volume_Å³": 2.4, "estimated_change_at_a_relaxed_volume_eV": -0.03, "host's_largest_move_Å": "N 0.13", "without_the_guest": "the glass relaxes back", "atoms_near": "N 1.51 -1.57 0.06; N -1.73 0.84 -1.06; N -1.42 0.31 1.90; N 0.44 2.49 -0.32; N 0.88 -0.45 -2.36; W -1.51 2.17 0.46; N 1.74 1.44 1.45; W 2.18 -0.56 1.69; W 0.49 -2.47 -1.50; W -1.23 -0.11 -2.73; N -1.43 -1.91 -1.82; W 2.35 1.80 -0.56; W 0.12 1.31 2.77; W 2.70 -0.68 -1.37; N -1.11 -2.53 1.71; W -0.27 -1.31 2.99; W -1.91 -2.81 -0.07"}, "highest_saddle": {"neighbours_Å": "W 1.90, W 2.03, N 2.11, N 2.17", "charge_e": -0.11, "cell's_moment_μB": {"with_the_guest": 0.0, "glass_alone": 0.0}, "wavenumbers_per_cm": "105, 669, 810", "partial_volume_Å³": 11.6, "estimated_change_at_a_relaxed_volume_eV": -0.21, "host's_largest_move_Å": "W 0.51", "without_the_guest": "the glass relaxes back", "atoms_near": "W -1.60 0.25 1.00; W 1.87 -0.78 -0.08; N 0.43 -1.50 1.43; N -0.72 2.04 0.18; N 0.52 -1.88 -1.24; W 0.18 1.75 -1.73; N 2.07 0.74 1.33; W -0.59 -0.56 -2.57; W 1.22 2.52 0.86; W -0.67 -2.92 0.37; N -2.32 -1.60 1.15; N -2.35 -0.95 -1.86; N -3.10 0.95 -0.08"}, "total_energies_over_the_lowest_site's_on_the_searches'_settings_eV": {"an_even_sample_of_the_places": [["5 N, 3 W", 1.54], ["4 N, 4 W", 1.14], ["3 N, 5 W", 1.44], ["1 N, 4 W", 1.98], ["2 N, 1 W", 2.17], ["3 N, 2 W", 2.45], ["1 N, 2 W", 2.93], ["4 N, 2 W", 3.43], ["1 N, 3 W", 4.17], ["1 N, 4 W", 4.61]], "one_period_of_the_chain": [{"from": "3 N, 3 W", "site_eV": 2.26, "jump_Å": 3.1, "through": "2 N, 2 W", "converged_saddle_eV": 3.22}, {"from": "3 N, 2 W", "site_eV": 2.45, "jump_Å": 1.4, "through": "3 N, 4 W", "top_eV": 2.58}, {"from": "4 N, 3 W", "site_eV": 2.12, "jump_Å": 0.5, "through": "4 N, 4 W", "top_eV": 3.0}, {"from": "4 N, 4 W", "site_eV": 2.98, "jump_Å": 3.6, "through": "1 N, 1 W", "top_eV": 3.37}, {"from": "5 N, 4 W", "site_eV": 0.44, "jump_Å": 2.5, "through": "3 N, 2 W", "top_eV": 1.63}, {"from": "3 N, 5 W", "site_eV": 1.44, "jump_Å": 3.3, "through": "3 N, 2 W", "top_eV": 2.58}, {"from": "1 N, 4 W", "site_eV": 1.98, "jump_Å": 2.7, "through": "3 N, 3 W", "top_eV": 2.72}]}}}}, "run_times": ["r²SCAN relaxation of the glass alone, in VASP, 3 runs (112 atoms): 416 to 536 s each on 16 vCPUs (AMD EPYC, Intel Xeon).", "a map of the guest's sites and hops on the learned potential PET-MAD-S 1.6, 3 runs (113 atoms): 2,533 to 4,374 s each on 32 vCPUs (AMD EPYC).", "r²SCAN single points, relaxations and vibrations at the guest's sites, in VASP, 4 runs (113 atoms): 577 to 2,386 s each on 32 vCPUs (AMD EPYC, Intel Xeon).", "final r²SCAN single point without spin, in VASP, 9 runs (112 to 113 atoms): 621 to 1,559 s each on 32 vCPUs (AMD EPYC, Intel Xeon).", "final r²SCAN single point with spin, in VASP, 3 runs (112 atoms): 1,333 to 1,586 s each on 32 vCPUs (AMD EPYC, Intel Xeon).", "r²SCAN single points with and without spin, in VASP, 6 runs (113 atoms): 324 to 743 s each on 16 vCPUs (AMD EPYC, Intel Xeon).", "final PBEsol single point without spin, in VASP, 9 runs (112 to 113 atoms): 337 to 603 s each on 32 vCPUs (AMD EPYC, Intel Xeon).", "final RPBE single point without spin, in VASP, 9 runs (112 to 113 atoms): 393 to 512 s each on 32 vCPUs (AMD EPYC, Intel Xeon).", "r²SCAN relaxation of the glass with its guest taken out, in VASP, 6 runs (112 atoms): 402 to 755 s each on 16 vCPUs (AMD EPYC, Intel Xeon).", "r²SCAN single points, saddles and vibrations along the guest's chains of hops, in VASP, 3 runs (113 atoms): 2,327 to 14,578 s each on 32 vCPUs (AMD EPYC, Intel Xeon).", "the guest in the host's atoms' places, on the learned potential PET-MAD-S 1.6, 3 runs (113 atoms): 2,670 to 5,027 s each on 32 vCPUs (AMD EPYC).", "r²SCAN single points of the guest's gas or crystal, in VASP (1 atoms): 38 s on 16 vCPUs (Intel Xeon).", "PBEsol single points of the guest's gas or crystal, in VASP (1 atoms): 30 s on 16 vCPUs (AMD EPYC).", "RPBE single points of the guest's gas or crystal, in VASP (1 atoms): 28 s on 16 vCPUs (AMD EPYC)."]}